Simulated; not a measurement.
{"formula": "Mn2(CO3)3", "space_group": "P1", "property": "refractive index and optical absorption", "method": {"name": "r²SCAN+U by independent particles, moved to HSE06's gap, without excitons, local fields, phonons or spin–orbit coupling", "program": "dft", "known_error": "We have no test on magnets, and in our tests on 54 other crystals with direct gaps over 1.2 eV, it missed the refractive index measured below the gap by 3% on average."}, "notes": ["The onsets share the error of HSE06's gap. In our tests on 44 magnetic insulators of 3d metals, HSE06 missed the measured gap, mostly an edge of absorption, by 0.7 eV on average, and was usually too wide.", "Coordinates of k are in the reciprocal axes of the conventional cell.", "The remaining notes are on the crystal's structure and ground state.", "In our tests on oxides, the gap in r²SCAN with a U missed measured ones by 0.5 eV on average, and was about as often too wide as too narrow.", "r²SCAN+U can choose the wrong magnetic order, or give one to a crystal that really has none.", "With a U, an order of the d orbitals can distort a crystal far more than it really does."], "caution": "Some of these results are doubtful; see the notes after them.", "structure": {"cell": {"a": 7.534, "b": 7.553, "c": 7.564, "alpha": 107.56, "beta": 105.67, "gamma": 106.67}, "sites": [["Mn", "1a", 0, 0, 0], ["Mn", "1a", 0.0684, 0.396, 0.5444], ["Mn", "1a", 0.5449, 0.3415, 0.163], ["Mn", "1a", 0.6816, 0.8798, 0.4801], ["C", "1a", 0.1334, 0.2578, 0.7953], ["C", "1a", 0.298, 0.4582, 0.3884], ["C", "1a", 0.3885, 0.9768, 0.2215], ["C", "1a", 0.6379, 0.076, 0.8639], ["C", "1a", 0.7498, 0.7156, 0.1154], ["C", "1a", 0.8982, 0.6379, 0.5894], ["O", "1a", 0.0173, 0.6058, 0.7199], ["O", "1a", 0.1676, 0.1951, 0.9367], ["O", "1a", 0.1759, 0.2732, 0.3383], ["O", "1a", 0.209, 0.9147, 0.1002], ["O", "1a", 0.2595, 0.5928, 0.5041], ["O", "1a", 0.2725, 0.3939, 0.7926], ["O", "1a", 0.4396, 0.8521, 0.2831], ["O", "1a", 0.446, 0.5093, 0.3385], ["O", "1a", 0.5116, 0.1347, 0.9195], ["O", "1a", 0.5232, 0.158, 0.2868], ["O", "1a", 0.579, 0.969, 0.6769], ["O", "1a", 0.6395, 0.5311, 0.058], ["O", "1a", 0.8028, 0.8563, 0.2901], ["O", "1a", 0.8116, 0.7626, 0.9878], ["O", "1a", 0.813, 0.1263, 0.9959], ["O", "1a", 0.8307, 0.5146, 0.4055], ["O", "1a", 0.858, 0.7957, 0.6506], ["O", "1a", 0.9553, 0.1873, 0.6486]], "relaxed_in": "r²SCAN+U (U = 1.7 eV on Mn)", "starting_structure": "a calculated one from the Materials Project"}, "values": {"refractive_index_at_long_wavelengths": 1.8, "electronic_permittivity": 3.25, "refractive_index_at_589_nm": 1.94, "refractive_index_at_589_nm_by_polarisation": {"at 62° from c": 1.76, "at 17° from a": 1.93, "at 35° from b": 2.12}, "birefringence_at_long_wavelengths": 0.197, "birefringence_at_589_nm": 0.364, "abbe_number": null, "onset_of_direct_absorption_at_1_per_μm_eV": 2.42, "onset_above_band_gap_eV": 0.09, "onset_of_direct_absorption_at_10_per_μm_eV": 2.52, "direct_absorption_at_589_nm_per_μm": 0, "efficiency_of_an_ideal_solar_cell_0.5_μm_thick_by_direct_absorption_percent": 13.3}, "ground_state": {"method": "r²SCAN+U", "program": "dft", "energy_above_hull_meV_per_atom": 70, "magnetic_order": "ferrimagnetic", "kind_of_order_is_decided_in_this_method": false}, "notes_on_the_results": {"notes": ["Every transition is moved up by 1.47 eV, which makes the least direct gap 2.42 eV, as in HSE06. The band gap in HSE06 is 2.34 eV, and without phonons nothing is absorbed between the two.", "The transition across r²SCAN+U's least direct gap, at a point near k = (−0.39, 0.44, 0.21), is weak: its Kane energy 2|p|²/m is 0.16 eV, as a mean over polarisations. No transition at that point up to 3.0 eV higher has a mean Kane energy of 1 eV. But absorption is strong just above that gap, so the transition across the least direct gap doesn't describe the edge.", "Some polarisation reaches 1 per μm at 2.42 eV, and at 2.52 eV all of them do, a spread of 0.10 eV. The first polarisation lies at 24° from b and the last at 63° from a, 86° apart.", "Up to 9 eV, the mean ε₂, smoothed by 0.1 eV, has peaks of 1.4 at 2.6 eV, 2.4 at 4.0 eV and 2.4 at 6.8 eV.", "The mean index rises by 0.1189 from 656 to 486 nm, for an Abbe number of 7.9, which doesn't count, since the crystal absorbs at or near those wavelengths.", "Sunlight (AM1.5G) offers 8.4 mA/cm² above the band gap of 2.34 eV, of which a film 500 nm thick on a mirror, with no reflection at its front, absorbs 7.1 by direct transitions. With only the radiative loss of a perfect absorber with that gap, a film's efficiency would be 13.3%. That is as uncertain as the absorption near the edge.", "The shift exceeds the gap that it corrects, so the strength of the absorption near the edge is uncertain. Where that absorption is strong, the index is uncertain too, even at long wavelengths. In a magnet one shift for all transitions is crude, and those within an ion's own shell, which colour many such crystals, are missing.", "The remaining notes are on the crystal's structure and ground state.", "The crystal's relaxation began in space group R3 with 28 atoms in the primitive cell, and didn't keep that symmetry."]}, "run_times": {"this_property": ["HSE06 single point with band energies (28 atoms, 3×3×3 k-mesh, bands at 9 k-points, spin-polarised): 3.9 min on 16 vCPUs (Intel Xeon).", "r²SCAN+U single point with independent-particle optics (28 atoms, 128 k-points, 200 bands, k·p interpolation between the k-points, spin-polarised): 1.9 min on 16 vCPUs (AMD EPYC).", "r²SCAN+U single point with independent-particle optics (28 atoms, 128 k-points, 1 k-point for the optics, 56 empty bands, spin-polarised): 4.8 min on 16 vCPUs (Intel Xeon).", "Together these used 2.8 vCPU-hours."]}}